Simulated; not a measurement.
{"material": "amorphous SiO₂/largely crystalline HfO₂ with an oxide layer of 75% Ba and 25% Pb", "family": "dipole layers between amorphous silica and largely crystalline hafnia", "design": {"dopant": "Pb", "codopant": "Ba", "share": 75}, "added_cations_1e14_per_cm2": {"Ba": 5.44, "Pb": 1.81}, "method": "Learned potentials made this structure. NEP89 quenched the two films, and PET-MAD relaxed them, and then, with every mass set to 25 u, melted the middle of the stack at 5000 K, held it at 3200 K for 4.5 ps, cooled it to 1400 K in 9 ps and then to 100 K, and relaxed it. r²SCAN at 500 eV (PAW, Γ point, dipole correction) then relaxed it for up to 12 steps, towards 0.12 eV/Å. Atoms tagged 0 stayed where the potentials put them, and those tagged 2 moved as one body. The undoped stacks' and crystalline oxides' values were calculated beforehand in the DFT code, with the same PAW files. A threshold shift is the vacuum step of a blank, which is the same stack with a layer of HfO₂, less this stack's.", "check_against_measurements": "This method missed its check: for six elements, differences between mean shifts were 0.32 V off, where 0.25 was allowed and predicting no change gives 0.44. That supports a large change's direction, and not its size. The other quantities are unchecked. No measured shift was compared for Ba. No measured shift was compared for Pb.", "limits": "There is no silicon channel, gate metal or fixed charge, and the layer was put at the interface by hand. The potentials have no explicit long-range electrostatics. PET-MAD's energies favour large dipoles more than r²SCAN's do, so it probably exaggerates differences between layers. The slab's free faces can set its gap. The melt's height is fixed by an assumed volume for each oxide, which the added thickness mostly repeats.", "note": "This is one small glass. Its step scatters from glass to glass by 0.6 to 1.2 V, depending on the layer, so only the mean of many is a prediction. A state's shares are as the DFT code divides it among the atoms, and another division would give other shares.", "zero_of_the_shifts": "The blank only adds HfO₂ to HfO₂, which should shift nothing, yet its vacuum step lies 0.26 ± 0.05 V from that of the stack with no layer, for an unknown cause. So the zero of these shifts is unsure by about that much, and those from the blank were mostly more negative than the measured ones.", "threshold_shift_of_all_cells_V": {"mean": -1.368, "standard_error": 0.085, "cells": 128, "mean_from_the_stack_with_no_layer": -1.103}, "r2SCAN": {"vacuum_step_hafnia_less_silica_eV": 0.663, "slab_gap_eV": 3.109, "highest_filled_state_shares": {"Si": 0.0, "O": 0.95, "Hf": 0.05, "Pb": 0.0, "Ba": 0.0}, "lowest_empty_state_shares": {"Si": 0.03, "O": 0.45, "Hf": 0.03, "Pb": 0.38, "Ba": 0.11}, "threshold_shift_V": -2.357, "largest_force_left_eV_per_angstrom": 0.11, "dopants": {"Ba": {"effective_coordination_number": 5.27, "oxygen_bond_angstrom": 2.701, "share_of_its_oxygens_on_Si": 0.52, "share_of_its_oxygens_on_Hf": 0.56}, "Pb": {"effective_coordination_number": 3.62, "oxygen_bond_angstrom": 2.34, "share_of_its_oxygens_on_Si": 0.75, "share_of_its_oxygens_on_Hf": 0.5}}, "Si_O_Si_bridges": 41, "oxygens_on_one_Si": 15, "O_O_bonds": 0}, "structure_from_the_learned_potentials": {"cell_angstrom": [10.5, 10.5, 30.0], "elements": "Si O O O O O Si O O O O O Si Si O Si O O O Si O O O Si O Si Si Si O O Si Si O Si Si Si O O O Si Si O Si O O Si O O O O O Si O Si O O O O Si O Si O Si O O O O O O O O O O O O O O O Hf Hf O O O O O Hf Hf Hf Hf O O O O O O O Hf O Hf Hf O Hf O Hf Hf O O O O O Hf O O O O O O Hf O O O Hf O O Hf Hf O Hf O O Hf O Hf Hf O Hf O O O O O O Hf Hf O O O Pb Ba Ba Ba Ba O Ba Ba O O O O Pb", "tags": "1101111100111111100001001000011101100010000010000010101010100010111001111112221212212121112122112122222122211121121221121211111222122122111222111111111111111111", "positions_angstrom": [[10.272, 2.067, 11.935], [1.45, 7.683, 12.453], [5.498, 1.942, 7.935], [5.563, 8.367, 11.997], [8.805, 2.094, 12.723], [2.235, 0.097, 14.701], [2.517, 6.704, 9.587], [5.143, 10.341, 10.407], [8.62, 5.064, 6.836], [3.021, 6.167, 8.142], [6.272, 8.761, 21.077], [7.838, 4.377, 11.769], [6.328, 9.353, 10.899], [8.94, 3.801, 12.845], [5.372, 1.663, 12.283], [2.157, 0.224, 16.388], [5.973, 5.948, 11.039], [2.45, 4.68, 5.933], [6.457, 4.384, 8.164], [3.416, 8.642, 6.397], [3.221, 0.674, 7.575], [8.161, 5.82, 9.455], [1.993, 8.897, 7.193], [6.089, 3.212, 7.113], [2.472, 1.741, 16.877], [8.752, 9.887, 7.458], [2.376, 6.126, 6.627], [6.188, 8.374, 7.948], [5.011, 3.895, 6.11], [1.873, 5.423, 13.666], [2.177, 6.226, 12.338], [4.371, 0.949, 11.292], [9.232, 0.253, 6.158], [7.648, 5.839, 11.023], [2.265, 1.055, 13.354], [0.744, 7.982, 7.719], [3.233, 3.182, 7.928], [9.786, 8.64, 7.63], [1.159, 7.629, 9.273], [7.53, 5.58, 7.952], [8.826, 3.444, 6.737], [0.48, 1.343, 7.776], [0.002, 1.269, 6.216], [3.533, 9.895, 5.366], [2.038, 5.694, 10.775], [3.462, 3.5, 6.329], [7.404, 2.807, 6.265], [4.726, 8.61, 7.33], [8.807, 0.345, 8.777], [3.287, 2.171, 5.422], [3.007, 9.452, 16.952], [3.953, 1.818, 8.477], [0.728, 1.026, 12.719], [2.821, 0.724, 5.969], [8.921, 4.441, 14.265], [9.991, 2.781, 5.809], [3.858, 6.415, 12.493], [9.069, 2.975, 8.279], [4.841, 7.07, 11.379], [6.768, 6.92, 7.529], [9.789, 1.638, 8.836], [0.836, 6.633, 6.789], [5.355, 1.197, 18.705], [7.237, 9.408, 7.284], [3.714, 1.834, 10.067], [10.287, 1.646, 10.37], [10.457, 3.675, 12.113], [3.229, 7.18, 5.716], [1.272, 0.677, 5.455], [7.62, 9.933, 11.588], [0.634, 10.438, 16.837], [6.493, 8.439, 9.544], [0.822, 5.047, 20.523], [3.673, 5.45, 20.884], [2.372, 4.334, 18.327], [10.063, 5.444, 24.585], [2.006, 5.45, 24.624], [7.574, 3.702, 22.816], [2.494, 2.381, 18.934], [0.858, 0.194, 24.204], [8.855, 1.903, 21.026], [10.101, 3.694, 22.627], [2.007, 8.943, 24.624], [1.33, 7.608, 18.576], [4.808, 5.456, 24.566], [7.115, 10.394, 20.633], [3.439, 8.948, 23.089], [9.845, 3.774, 20.437], [2.174, 5.897, 19.485], [3.581, 8.717, 20.913], [4.81, 1.955, 24.567], [3.803, 7.251, 18.916], [10.1, 7.196, 22.628], [4.849, 7.2, 22.607], [8.846, 7.333, 17.946], [3.306, 2.499, 20.79], [8.691, 5.452, 23.112], [8.805, 9.549, 16.513], [8.691, 1.952, 23.111], [0.859, 7.196, 24.206], [7.576, 7.204, 22.816], [6.099, 0.204, 24.199], [4.808, 8.953, 24.563], [10.108, 0.304, 20.471], [0.86, 3.695, 24.206], [2.32, 0.196, 22.806], [4.848, 3.699, 22.611], [6.034, 10.12, 18.836], [8.959, 4.044, 18.633], [3.781, 0.631, 18.911], [6.101, 3.703, 24.199], [8.609, 5.343, 20.85], [1.213, 10.031, 19.66], [7.248, 5.453, 24.628], [0.537, 2.164, 19.506], [2.323, 3.699, 22.809], [10.064, 8.952, 24.583], [7.785, 5.7, 18.961], [6.079, 5.242, 20.088], [2.01, 1.945, 24.624], [4.645, 2.951, 18.544], [6.101, 7.203, 24.196], [6.465, 7.372, 18.8], [6.222, 1.545, 17.328], [5.149, 7.234, 20.488], [7.331, 8.919, 17.711], [6.045, 1.75, 20.178], [3.44, 1.948, 23.092], [7.251, 1.955, 24.634], [7.573, 0.205, 22.817], [5.693, 3.426, 16.611], [7.248, 8.955, 24.63], [3.439, 5.451, 23.091], [2.875, 9.174, 19.116], [2.32, 7.199, 22.804], [8.691, 8.954, 23.11], [8.838, 9.316, 21.057], [8.628, 0.065, 19.028], [4.177, 4.375, 15.699], [4.847, 0.202, 22.61], [10.068, 1.945, 24.58], [10.099, 0.192, 22.625], [10.431, 8.545, 17.315], [5.005, 3.603, 20.532], [3.84, 7.464, 10.147], [3.141, 0.322, 12.19], [6.468, 2.81, 14.945], [1.998, 3.874, 15.42], [9.889, 8.807, 11.156], [4.734, 6.803, 16.692], [8.431, 6.76, 14.951], [6.889, 0.487, 14.032], [8.389, 6.944, 11.891], [9.14, 1.81, 17.219], [5.049, 3.944, 13.131], [6.752, 4.991, 17.213], [2.752, 2.519, 13.724], [0.306, 7.64, 15.626], [6.44, 8.425, 16.057], [2.19, 7.926, 14.617]]}, "structure_after_r2SCAN": {"cell_angstrom": [10.5, 10.5, 30.0], "elements": "Si O O O O O Si O O O O O Si Si O Si O O O Si O O O Si O Si Si Si O O Si Si O Si Si Si O O O Si Si O Si O O Si O O O O O Si O Si O O O O Si O Si O Si O O O O O O O O O O O O O O O Hf Hf O O O O O Hf Hf Hf Hf O O O O O O O Hf O Hf Hf O Hf O Hf Hf O O O O O Hf O O O O O O Hf O O O Hf O O Hf Hf O Hf O O Hf O Hf Hf O Hf O O O O O O Hf Hf O O O Pb Ba Ba Ba Ba O Ba Ba O O O O Pb", "tags": "1101111100111111100001001000011101100010000010000010101010100010111001111112221212212121112122112122222122211121121221121211111222122122111222111111111111111111", "positions_angstrom": [[10.117, 2.082, 11.927], [1.459, 7.804, 12.255], [5.498, 1.942, 7.935], [5.513, 8.435, 11.968], [8.653, 2.117, 12.7], [2.268, 0.159, 14.419], [2.512, 6.727, 9.576], [5.083, 10.321, 10.276], [8.62, 5.064, 6.836], [3.021, 6.167, 8.142], [5.94, 8.943, 20.744], [7.747, 4.455, 11.837], [6.292, 9.396, 10.859], [8.832, 3.805, 12.892], [5.168, 1.429, 12.335], [1.934, 0.4, 16.038], [5.937, 6.016, 11.01], [2.45, 4.68, 5.933], [6.457, 4.384, 8.164], [3.416, 8.642, 6.397], [3.221, 0.674, 7.575], [8.142, 5.808, 9.463], [1.993, 8.897, 7.193], [6.089, 3.212, 7.113], [2.296, 1.89, 16.538], [8.752, 9.887, 7.458], [2.376, 6.126, 6.627], [6.188, 8.374, 7.948], [5.011, 3.895, 6.11], [1.658, 5.581, 13.554], [2.134, 6.332, 12.259], [4.244, 0.841, 11.21], [9.232, 0.253, 6.158], [7.609, 5.89, 11.028], [2.125, 1.061, 13.074], [0.744, 7.982, 7.719], [3.233, 3.182, 7.928], [9.786, 8.64, 7.63], [1.149, 7.636, 9.262], [7.53, 5.58, 7.952], [8.826, 3.444, 6.737], [0.48, 1.343, 7.776], [0.002, 1.269, 6.216], [3.533, 9.895, 5.366], [2.061, 5.685, 10.731], [3.462, 3.5, 6.329], [7.404, 2.807, 6.265], [4.726, 8.61, 7.33], [8.807, 0.345, 8.777], [3.287, 2.171, 5.422], [2.686, 9.608, 16.678], [3.953, 1.818, 8.477], [0.524, 0.965, 12.657], [2.821, 0.724, 5.969], [8.924, 4.395, 14.335], [9.991, 2.781, 5.809], [3.814, 6.461, 12.479], [9.069, 2.975, 8.279], [4.799, 7.124, 11.372], [6.768, 6.92, 7.529], [9.789, 1.638, 8.836], [0.836, 6.633, 6.789], [4.992, 1.359, 18.374], [7.237, 9.408, 7.284], [3.732, 1.892, 10.053], [10.24, 1.688, 10.359], [10.328, 3.68, 12.116], [3.229, 7.18, 5.716], [1.272, 0.677, 5.455], [7.569, 10.002, 11.539], [0.353, 10.712, 16.247], [6.502, 8.442, 9.534], [0.602, 5.145, 20.1], [3.403, 5.644, 20.469], [2.125, 4.531, 17.85], [9.764, 5.644, 24.2], [1.707, 5.65, 24.239], [7.275, 3.902, 22.431], [2.205, 2.607, 18.57], [0.559, 0.395, 23.82], [8.563, 2.106, 20.634], [9.801, 3.894, 22.242], [1.708, 9.144, 24.239], [1.034, 7.679, 18.131], [4.508, 5.656, 24.181], [6.738, 10.597, 20.319], [3.139, 9.149, 22.705], [9.571, 3.953, 20.066], [1.9, 6.056, 19.051], [3.212, 8.912, 20.543], [4.51, 2.155, 24.183], [3.513, 7.476, 18.525], [9.801, 7.396, 22.243], [4.55, 7.401, 22.222], [8.56, 7.615, 17.615], [2.996, 2.743, 20.404], [8.392, 5.652, 22.727], [8.478, 9.86, 16.211], [8.391, 2.152, 22.727], [0.559, 7.397, 23.822], [7.277, 7.404, 22.432], [5.8, 0.404, 23.814], [4.509, 9.153, 24.179], [9.746, 0.49, 20.06], [0.56, 3.896, 23.822], [2.021, 0.396, 22.421], [4.549, 3.899, 22.226], [5.636, 10.278, 18.531], [8.717, 4.278, 18.253], [3.403, 0.812, 18.624], [5.801, 3.903, 23.814], [8.365, 5.546, 20.474], [0.623, 10.031, 18.928], [6.949, 5.654, 24.244], [0.258, 2.299, 19.118], [2.023, 3.899, 22.424], [9.764, 9.152, 24.199], [7.538, 5.928, 18.636], [5.826, 5.441, 19.722], [1.711, 2.145, 24.239], [4.369, 3.124, 18.173], [5.801, 7.404, 23.811], [6.182, 7.566, 18.445], [5.849, 1.629, 16.962], [4.843, 7.429, 20.118], [7.02, 9.171, 17.418], [5.709, 1.937, 19.824], [3.14, 2.148, 22.707], [6.952, 2.155, 24.249], [7.273, 0.405, 22.433], [5.492, 3.564, 16.285], [6.949, 9.155, 24.245], [3.139, 5.651, 22.707], [2.506, 9.317, 18.76], [2.021, 7.399, 22.42], [8.391, 9.154, 22.725], [8.488, 9.524, 20.667], [8.247, 0.307, 18.659], [3.999, 4.413, 15.308], [4.548, 0.402, 22.226], [9.769, 2.146, 24.195], [9.799, 0.392, 22.24], [10.135, 8.913, 17.094], [4.712, 3.829, 20.169], [3.819, 7.515, 10.12], [2.878, 0.248, 11.874], [6.387, 2.946, 14.687], [1.789, 3.909, 15.105], [9.869, 8.902, 11.175], [4.542, 6.912, 16.363], [8.251, 6.764, 14.872], [6.699, 0.388, 14.128], [8.344, 7.011, 11.872], [8.912, 2.108, 16.77], [4.902, 3.845, 12.818], [6.528, 5.18, 16.856], [2.559, 2.566, 13.303], [-0.045, 7.958, 15.371], [6.149, 8.664, 15.746], [1.918, 8.02, 14.559]]}, "run_times": ["melt and quench of 2 cells with the learned potential PET-MAD, 64 runs (160 atoms): 2,989 to 5,808 s each on 4 vCPUs (AMD EPYC, Intel Xeon).", "r²SCAN relaxation, 128 runs (160 atoms): 133 to 1,210 s each on 16 vCPUs (AMD EPYC, Intel Xeon).", "HSE06 single point, 4 runs (160 atoms): 426 to 1,100 s each on 16 vCPUs (AMD EPYC, Intel Xeon)."]}